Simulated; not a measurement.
{"formula": "KCu(HSeO3)2Br", "space_group": "P2/c", "property": "relaxed structure and formation energy", "method": {"name": "r²SCAN", "program": "dft", "known_error": "On oxides and halides in our tests, it missed measured formation enthalpies by 0.07 eV per atom and volumes by 1% on average. Its competing phases and elements may have used any of our builds. Put on one zero, their energies agreed within 0.13 meV per atom in nine of ten, but about one magnetic run in fifty ended in another state."}, "notes": ["A learned potential took the relaxation's first steps, and DFT finished it. No distortion of lower symmetry was looked for, except any that an order of spins or orbitals brings, so the crystal may be unstable against one.", "The hull is built from a list of measured and predicted phases of these elements, in the same method. Most of those were relaxed by a learned potential and then loosely by DFT, which in a few left the potential's cell as it was.", "In our tests the cohesive energies of 22 transition metals missed by 0.4 eV per atom on average, and a compound carries its elements' errors in proportion.", "A label such as O1 counts that element's sites, in the structure's order.", "Our list of phases has no other structure of this formula, so none was compared.", "r²SCAN binds monovalent Cu in oxides too weakly against divalent Cu and the metal, by about 0.1 eV for each Cu atom in our test against measurement. So it makes Cu₂O unstable against CuO and Cu, though the real one is stable. r²SCAN binds monovalent Cu in halides too weakly against divalent Cu and the metal, by 0.3 to 0.5 eV for each Cu atom in our tests against measurement. So it makes the real CuCl, CuBr and CuI unstable, and halides with less Cu too stable.", "r²SCAN can choose the wrong magnetic order, or give one to a crystal that really has none."], "caution": "Some of these results are doubtful; see the notes after them.", "structure": {"cell": {"a": 6.284, "b": 6.051, "c": 10.498, "beta": 101.03}, "sites": [["K", "2e", 0, 0.1641, 0.25], ["Cu", "2f", 0.5, 0.4935, 0.25], ["H", "4g", 0.071, 0.3372, 0.594], ["Se", "4g", 0.2974, 0.3098, 0.98], ["Br", "2f", 0.5, 0.9565, 0.25], ["O", "4g", 0.0352, 0.2119, 0.9161], ["O", "4g", 0.2393, 0.4481, 0.1118], ["O", "4g", 0.3147, 0.4712, 0.3802]], "relaxed_in": "r²SCAN", "before_relaxation": {"source": "a calculated one from the Open Quantum Materials Database", "space_group": "P2/c", "cell": {"a": 6.198, "b": 5.829, "c": 10.52, "beta": 100.59}, "sites": [["K", "2e", 0, 0.1642, 0.25], ["Cu", "2f", 0.5, 0.4749, 0.25], ["H", "4g", 0.0791, 0.3364, 0.596], ["Se", "4g", 0.2986, 0.3034, 0.9787], ["Br", "2f", 0.5, 0.9563, 0.25], ["O", "4g", 0.0305, 0.2029, 0.9131], ["O", "4g", 0.2369, 0.4473, 0.1135], ["O", "4g", 0.3162, 0.4561, 0.384]]}}, "values": {"formation_energy_eV_per_atom": -1.044, "energy_above_hull_meV_per_atom": 0, "cohesive_energy_eV_per_atom": 3.57, "band_gap_eV": 1.15, "gap_is_direct": true, "least_direct_gap_eV": 1.15, "density_g_per_cm3": 3.72, "volume_Å3_per_atom": 15.07, "magnetic_order": "antiferromagnetic", "kind_of_order_is_decided_in_this_method": true, "net_moment_μB_per_formula_unit": 0.0, "dimensions_of_bonding": 3, "is_polar": false, "nearest_neighbours_Å": {"H–O": 1.0, "Se–O": 1.71, "Cu–O": 1.96, "Cu–Br": 2.8, "K–O": 2.85}, "neighbours": {"K": "6 O (2 at 2.85 and 4 at 2.86 Å) and 2 Br at 3.38 Å [2 more O at 3.57 Å]", "Cu": "4 O (2 at 1.96 and 2 at 1.99 Å) and 2 Br at 2.80 and 3.25 Å [CuO₄Br₂ octahedron, uneven bonds, angles 82 to 98°]", "H": "1 O at 1.00 Å, facing 1 O at 1.66 Å (O–H···O 178°)", "Se": "3 O (1 at 1.71, 1 at 1.72 and 1 at 1.76 Å) [SeO₃ trigonal pyramid]", "Br": "2 Cu at 2.80 and 3.25 Å and 2 K at 3.38 Å", "O1": "1 H at 1.00 Å, 1 Se at 1.76 Å and 1 K at 2.85 Å", "O2": "1 H at 1.66 Å (bonded to another atom), 1 Se at 1.72 Å, 1 Cu at 1.99 Å (Se–O–Cu 113°) and 1 K at 2.86 Å", "O3": "1 Se at 1.71 Å, 1 Cu at 1.96 Å (Se–O–Cu 119°) and 1 K at 2.86 Å"}, "shortest_distances_of_other_pairs_Å": {"Cu–Se": 3.08, "K–Cu": 3.72, "K–Se": 3.79}, "lowest_mixture_of_other_formulas": [{"formula": "Cu(HSeO3)2", "space_group": "P2_1/c", "share_of_atoms": 0.846, "formation_energy_eV_per_atom": -0.857, "structure_is_from": "the Materials Project"}, {"formula": "KBr", "space_group": "Fm-3m", "share_of_atoms": 0.154, "formation_energy_eV_per_atom": -1.988, "structure_is_from": "the Materials Project"}], "energy_above_that_mixture_meV_per_atom": -13}, "notes_on_the_results": {"notes": ["Through its 2 Br and 4 O, Cu shares corners with 2 Cu (Cu–Br–Cu 180°) and 4 Se. Through its 3 O, Se shares corners with 2 Cu. That count leaves out K.", "The formation energy is relative to bcc K, fcc Cu, H₂ molecules, trigonal Se, solid Br₂ and O₂ molecules.", "The band gap is direct, at the zone-boundary point k = (0.5, 0.5, −0.5). The valence bands are as high at the zone-boundary point k = (0.5, 0.5, 0), to within 0.01 eV. Here k is in the reciprocal axes of the conventional cell.", "Without a U, the gap in r²SCAN of a compound with moments on an open d shell can be several times too narrow."]}, "run_times": {"relaxation_and_ground_state": ["The learned potential PET-MAD, first guess at the structure, which DFT may not use (26 atoms): 20 s on 4 vCPUs (AMD EPYC).", "r²SCAN single point, 2 runs (26 atoms): 16 s (36 k-points, light settings) and 38 s (24 k-points, spin-polarised) on 4 vCPUs (Intel Xeon).", "r²SCAN single point, 19 runs (spin-polarised): from 8 s (26 atoms, 40 k-points, light settings) to 45 s (26 atoms, 90 k-points) on 16 vCPUs (Intel Xeon), summing to 6.2 min.", "r²SCAN relaxation, 2 runs (26 atoms, spin-polarised): 16 s (48 k-points, 2 steps) and 43 s (24 k-points, 8 steps) on 16 vCPUs (Intel Xeon).", "r²SCAN single point with band energies, 2 runs (26 atoms, 90 k-points, spin-polarised): 62 s (bands at 46 k-points) and 93 s (bands at 73 k-points) on 16 vCPUs (Intel Xeon).", "Together these used 2.7 vCPU-hours."]}}